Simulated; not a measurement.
{"formula": "Y(BH4)3", "space_group": "Fm-3c", "property": "point defect", "of": {"defect": "Hf on Y's site"}, "method": {"name": "r²SCAN supercell at one k-point, searched from several starting structures in PBEsol, corrected for its size, and set against HSE06's band edges", "program": "VASP 6.6.1, with our DFT code for the band edges and the permittivity, and pydefect 0.10.1 for the correction"}, "notes": ["Spin–orbit coupling is left out, though it is strong in the 5d shell of Hf, so any level or spin that involves that shell is less sure.", "The remaining notes are on the crystal's structure and ground state.", "The gap in r²SCAN is typically 20 to 30% too narrow, by our tests."], "caution": "Some of these results are doubtful; see the notes after them.", "structure": {"cell": {"a": 10.993}, "sites": [["Y", "8b", 0, 0, 0], ["B", "24c", 0.25, 0, 0], ["H", "96i", 0, 0.0927, 0.1886]], "relaxed_in": "r²SCAN", "starting_structure": "a calculated one from the Open Quantum Materials Database"}, "values": {"host_band_gap_eV": 5.89, "stable_charges": [1, 0], "transition_levels": [{"charges": "+1/0", "above_valence_band_eV": 4.69, "below_conduction_band_eV": 1.2}], "formation_energy_with_fermi_level_at_valence_band_top_eV": {"+1": -0.84, "0": 3.85, "-1": 10.06}, "formation_energy_with_fermi_level_in_mid_gap_eV": 2.11, "growth_for_these_energies": {"chemical_potentials_from_elements_at_0_K_eV": {"Hf": -2.7, "Y": -2.27}, "in_equilibrium_with": ["solid YH₃ from the Materials Project", "solid HfB₂ from the Materials Project", "solid YB₄ from the Materials Project"]}, "unpaired_electrons": {"+1": 0, "0": 1}, "capture_of_a_carrier": {"charge_before": 0, "captures": "hole", "zero_phonon_line_eV": 4.69, "relaxation_energy_eV": 0.54, "mean_phonon_energy_meV": 125, "huang_rhys_factor": 4.3, "classical_barrier_to_nonradiative_capture_eV": 8.0, "emission_peak_if_radiative_eV": 4.15, "emission_width_at_300_K_eV": 0.62}}, "ground_state": {"method": "r²SCAN", "program": "our DFT code", "energy_above_hull_meV_per_atom": 0, "magnetic_order": "none"}, "notes_on_the_results": {"notes": ["Charges from +1 to −3 were calculated, in a supercell of 128 atoms whose images lie 11.0 Å apart. There, at one mean-value k-point, away from Γ, VASP relaxed 18 defect structures with PBEsol, and then, with r²SCAN, the best at each charge that the defect held. A relaxation stops, often at its first step in the second functional, once it is predicted to gain under 4 meV more in the first or 8 meV in the second, and that gain is counted. One that runs out of steps may have up to 50 meV left. The size correction (after Kumagai and Oba) uses a static permittivity of 5.0.", "Aligned by the mean electrostatic potential, HSE06's valence-band top lies 0.54 eV below r²SCAN's, and its conduction-band bottom 0.28 eV above r²SCAN's, whose gap is 5.07 eV with the supercell's settings. Unless it is said below, a deep level stays put while those edges move, so its depth changes by that edge's shift.", "No negative state was found to be stable in the gap (though the crossing (0/−1) lies only 0.31 eV inside the conduction band).", "At a charge of +1, it has 12 H at 2.14 Å and 6 B at 2.61 Å, where Y had 12 H at 2.31 Å and 6 B at 2.75 Å. At a charge of 0, with one unpaired electron and 69% of the atoms' spin on one Hf, it has 12 H at 2.14 to 2.29 Å and 6 B at 2.61 to 2.73 Å, where Y had 12 H at 2.31 Å and 6 B at 2.75 Å.", "By these energies the crystal can't form from H₂ at 1000 K and 1 bar (−0.71 eV for H), so the growth that needs the least of that gas is taken, whether or not it is the best.", "At a charge of 0 the defect can capture a hole from the valence-band top, which frees 4.69 eV. The atoms then move, by 0.9 amu^½ Å in mass-weighted distance, and give 0.54 eV to phonons, so the emission peaks at 4.15 eV. Of that relaxation, 0.27 eV is the correction for the cell's size, mostly for the ions' polarisation beyond it. The motion and its forces are only those within the cell. By the forces that set off that motion, the phonons' mean energy is 125 meV, and so the Huang–Rhys factor is 4.3. That makes the band 0.61 eV wide at half its height in the cold, and 0.62 eV at 300 K. The two states' parabolas cross 8.0 eV up, which is the classical barrier to capture without light. Any error in HSE06's gap passes into these energies. Stiff modes rule the phonons' mean energy, so the Huang–Rhys factor is a lower bound. This isn't the light of a transition within Hf's own d or f shells, which wasn't calculated. The hole is taken from its band's edge, though by this method it first traps itself in this crystal, by 0.84 eV, which would lower the zero-phonon line by as much. In our tests in GaN, this method's emission peaks were 0.15 to 0.9 eV too low.", "Where Hf has a partly filled d or f shell, its levels are less sure, since r²SCAN misplaces such a shell. At a charge of −1 the extra electrons spread widely from each of the search's usual starting structures that settled in PBEsol, whose conduction band lies too low. So four distorted starting structures were relaxed again at a k-point where that band lies 0.63 eV higher. None gave a settled structure with those electrons localised in the gap. A DX centre isn't ruled out.", "With the Fermi level less than 0.84 eV above the valence-band top its energy is below zero, so it would form until it had pushed the Fermi level back.", "At a charge of −1, where it isn't stable, the last carriers may be the band's own, which only so small a cell holds near the defect. Only the nearest neighbours are listed, so longer bonds may be left out. HSE06 often makes so wide a gap too narrow, by a few tenths of an eV or, in the widest, by over 2 eV, so levels may lie further from one edge or both than is given, and one just inside the true gap may be missed. The edges' error also passes into the formation energies of charged states, and of those with a shallow or localised carrier."], "on_the_method": {"known_error": "Twenty donors' levels were 0.15 eV from measured ones on average, but the seven deeper than 0.1 eV were 0.4 off and the worst 1.4; formation energies were 0.5 eV off for Schottky and Frenkel pairs, nearly all in halides, and a like calculation of neutral oxygen vacancies was 0.8 eV off."}}, "run_times": {"this_property": ["Our DFT code, r²SCAN single point (32 atoms, 3×3×3 k-mesh): 4 s on 4 vCPUs (AMD EPYC).", "Our DFT code, HSE06 single point (32 atoms, 16 k-points): 14 s on 16 vCPUs (Intel Xeon).", "Our DFT code, r²SCAN single point with band energies (32 atoms, 4×4×4 k-mesh, bands at 4 k-points): 4 s on 4 vCPUs (AMD EPYC).", "Our DFT code, r²SCAN DFPT Γ-point phonons, permittivity and Born charges with their ground state (32 atoms, 3×3×3 k-mesh, further k-points of its own for the field's response): 15 s on 16 vCPUs (AMD EPYC).", "pydefect, finite-size charge corrections, 22 runs: 2 to 4 s each on 4 vCPUs (AMD EPYC), summing to 56 s.", "Its runs, timed or not, include those on the perfect crystal, and any on an element, but not those behind its hull of competing phases."]}}